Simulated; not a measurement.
{"formula": "AuAlS2", "space_group": "R-3m", "property": "lattice thermal conductivity", "of": {"temperature_K": 600}, "method": {"name": "the phonons' Boltzmann equation with three-phonon, four-phonon and isotope scattering, and wave-like tunnelling between branches, on forces from r²SCAN", "program": "The DFT code, phono3py 4.13 and FourPhonon 1.3, with our own scripts for the force constants", "known_error": "In our test of r²SCAN near 300 K on 7 crystals with such strongly damped phonons, it was typically a factor of 1.4 from the measured value, and mostly too low."}, "notes": ["The crystal is taken as perfectly ordered, and any mixing of its elements on one kind of site, as in a solid solution, would usually lower the conductivity, and greatly if their masses differ widely.", "The conductivity is a mean over directions, for the perfect lattice as it is at 0 K, whether or not that survives to this temperature.", "The force constants were fitted to the forces in 108 randomly displaced supercells, with Born charges found by perturbation theory with r²SCAN.", "The strongest bonds set the cubic forces' share, which says little of a loosely held atom.", "The carriers' medians are weighted by the heat that each mode carries, and that of the free path needn't be the product of the other two. These medians follow whichever modes still carry the heat, so more scattering can raise them.", "Branches are counted from the lowest at each wavevector.", "The phonons' mesh has 3,969 wavevectors, and a listed mode's share of the heat is that of all its equivalent wavevectors together. The modes nearest Γ also stand for the longer waves that the mesh misses, so their shares, and those of the lowest frequencies, depend on the mesh. The four-phonon rates are sampled at random, so the lifetime and share of a mode that is scattered mostly that way can be far off.", "Tunnelling between branches is in the conductivity, and is left out of the shares of the heat and of the medians.", "The grains' walls are taken to scatter every phonon. The values by axis within one grain have the bulk crystal's tunnelling.", "Wavevectors q are in the reciprocal axes of the conventional cell.", "The values leave out spin–orbit coupling.", "The remaining notes are on the crystal's structure and ground state.", "The gap in r²SCAN is typically 20 to 30% too narrow, by our tests."], "caution": "Some of these results are doubtful; see the notes after them.", "values": {"conductivity_W_per_m_K": 7.0, "conductivity_by_axis_W_per_m_K": {"a": 6.3, "b": 6.3, "c": 8.3}, "isotopically_pure_conductivity_W_per_m_K": 7.0, "conductivity_in_100_nm_grains_W_per_m_K": 5.0, "conductivity_by_axis_within_one_100_nm_grain_W_per_m_K": {"a": 4.9, "b": 4.9, "c": 5.3}, "frequency_below_which_heat_is_carried_in_100_nm_grains_cm-1": {"50%": 104, "90%": 244}, "percent_of_heat_by_the_lowest_three_branches_in_100_nm_grains": 44, "lattice_thermal_diffusivity_mm2_per_s": 3.4, "isochoric_heat_capacity_MJ_per_m3_K": 2.06, "heat_carriers": {"median_free_path_nm": 20, "median_speed_km_per_s": 3.4, "median_lifetime_ps": 5.9, "percent_of_heat_capacity_that_carries_half_the_heat": 2.4}, "frequency_below_which_heat_is_carried_cm-1": {"50%": 82, "90%": 222}, "percent_of_heat_by_frequency_cm-1": {"0 to 50": 31, "50 to 100": 29, "100 to 150": 14, "150 to 200": 13, "200 to 250": 7, "250 to 300": 3, "over 300": 3}, "percent_of_heat_by_branch": {"1": 10, "2": 11, "3": 35, "4": 16, "5": 19, "6": 2, "7 to 12": 7}, "modes_that_carry_the_most_heat": [{"branch": 3, "at": "q = (0, 0, 1/3)", "equivalent_wavevectors": 2, "frequency_cm-1": 38, "speed_km_per_s": 7.2, "lifetime_ps": 62, "percent_of_heat": 2.5}, {"branch": 3, "at": "q = (0, 1/21, 1/3)", "equivalent_wavevectors": 6, "frequency_cm-1": 40, "speed_km_per_s": 6.8, "lifetime_ps": 23, "percent_of_heat": 2.0}, {"branch": 1, "at": "q = (1/21, 0, 0)", "equivalent_wavevectors": 6, "frequency_cm-1": 7, "speed_km_per_s": 1.6, "lifetime_ps": 310, "percent_of_heat": 1.7}, {"branch": 1, "at": "q = (0, 1/21, 1/3)", "equivalent_wavevectors": 6, "frequency_cm-1": 17, "speed_km_per_s": 2.5, "lifetime_ps": 140, "percent_of_heat": 1.6}, {"branch": 2, "at": "q = (1/21, 0, 0)", "equivalent_wavevectors": 6, "frequency_cm-1": 13, "speed_km_per_s": 2.4, "lifetime_ps": 130, "percent_of_heat": 1.6}, {"branch": 2, "at": "q = (1/21, 0, 1/3)", "equivalent_wavevectors": 6, "frequency_cm-1": 22, "speed_km_per_s": 3.0, "lifetime_ps": 88, "percent_of_heat": 1.5}, {"branch": 1, "at": "q = (0, 0, 1/3)", "equivalent_wavevectors": 2, "frequency_cm-1": 8, "speed_km_per_s": 1.6, "lifetime_ps": 630, "percent_of_heat": 1.2}, {"branch": 2, "at": "q = (0, 0, 1/3)", "equivalent_wavevectors": 2, "frequency_cm-1": 8, "speed_km_per_s": 1.6, "lifetime_ps": 630, "percent_of_heat": 1.2}], "heat_capacity_weighted_anharmonic_linewidth_percent_of_frequency": 4.3, "that_linewidth_without_four_phonon_scattering_percent": 2.3, "cubic_forces_at_classical_thermal_displacements_percent_of_harmonic": 23, "four_phonon_percent_of_heat_carrying_phonons_scattering": 22, "tunnelling_percent_of_conductivity": 3}, "structure": {"cell": {"a": 3.541, "c": 21.426}, "sites": [["Au", "3a", 0, 0, 0], ["Al", "3b", 0, 0, 0.5], ["S", "6c", 0, 0, 0.1074]], "relaxed_in": "r²SCAN", "starting_structure": "a calculated one from the Open Quantum Materials Database"}, "ground_state": {"method": "r²SCAN", "program": "dft", "energy_above_hull_meV_per_atom": 0, "magnetic_order": "none"}, "notes_on_the_results": {"notes": ["The conductivity would be 52% higher without four-phonon scattering, and unchanged in the relaxation-time approximation. The rise without four-phonon scattering is more than those collisions' share suggests, partly since it rests on modes with little other scattering, which are sampled coarsely.", "Our own correction for the longest sound waves, which phono3py's mesh samples poorly, gives 7% of the conductivity.", "Tunnelling isn't calculated again for the mean values without four-phonon scattering, with one isotope of each element and in grains, but is held at 0.19 W/(m K).", "By the fitted force constants, the lowest optical mode at Γ is 91 cm⁻¹, moving the atoms mostly perpendicular to c, with 41% of its kinetic energy on S, 31% on Au and 27% on Al; and the lowest mode of the waves that double the cell, at q = (0, 1/2, 1), is 35 cm⁻¹, moving the atoms mostly perpendicular to c, with 98% of its kinetic energy on Au. Under 40 cm⁻¹ the fit can be off by tens of cm⁻¹, and can hide a weak instability.", "At 600 K its phonons are strongly damped. Heat then also shifts their frequencies, which is left out, and can change the value by a third or more.", "A separate calculation of its harmonic spectrum, by frozen waves, found no imaginary mode at its own wavevectors."]}, "run_times": {"this_property": ["Drawing of randomly displaced supercells: 1 s on 4 vCPUs (AMD EPYC).", "r²SCAN single point, 106 runs: from 7 s (16 atoms, 18 k-points) to 29 s (32 atoms, 12 k-points) on 4 vCPUs (AMD EPYC), summing to 29 min.", "r²SCAN single point, 6 runs: from 11 s (28 atoms, 20 k-points) to 15 s (32 atoms, 24 k-points) on 16 vCPUs (AMD EPYC), summing to 80 s.", "r²SCAN DFPT permittivity and Born charges with their ground state (4 atoms, 242 k-points, further k-points of its own for the field's response): 24 s on 4 vCPUs (AMD EPYC).", "phono3py and FourPhonon, phonon Boltzmann transport with three-phonon scattering and randomly sampled four-phonon processes, after a fit of force constants to given forces (4 atoms, 3,969 three-phonon q-points): 5.8 min on 16 vCPUs (AMD EPYC).", "Together these used 3.8 vCPU-hours."]}}